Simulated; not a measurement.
{"formula": "ZrSeS", "space_group": "P3m1", "property": "relaxed structure and ground state", "method": {"name": "r²SCAN", "program": "dft", "in_general": "The crystal is relaxed with density functional theory in a plane-wave PAW code, using r²SCAN, a meta-GGA functional, with spin. DFT starts from a learned potential's guess (PET-MAD or PET-OMat) where that lies near the starting structure, and from the starting structure too where the guess goes far. A few collinear magnetic orders are tried wherever a moment survives, and the relaxation keeps the starting symmetry unless such an order lowers it. All this is at 0 K, for perfectly ordered crystals, without zero-point energy, spin–orbit coupling, a Hubbard U or long-range dispersion forces.", "caveats": ["Real crystals have S and Se mixed at random. This is an ordered model, with S on one side of each layer and Se on the other."]}, "structure": {"cell": {"a": 3.75, "c": 6.271}, "sites": [["Zr", "1a", 0, 0, 0], ["Se", "1b", "1/3", "2/3", 0.2575], ["S", "1c", "2/3", "1/3", 0.7799]], "relaxed_in": "r²SCAN", "starting_structure": "a calculated one from the Materials Project", "before_relaxation": {"space_group": "P3m1", "cell": {"a": 3.75, "c": 6.235}, "sites": [["Zr", "1a", 0, 0, 0], ["Se", "1b", "1/3", "2/3", 0.2591], ["S", "1c", "2/3", "1/3", 0.7784]]}}, "values": {"volume_Å3_per_atom": 25.45, "density_g_per_cm3": 4.4, "formation_energy_eV_per_atom": -1.685, "cohesive_energy_eV_per_atom": 5.41, "band_gap_eV": 1.0, "least_direct_gap_eV": 1.57, "magnetic_order": "none"}, "notes_on_the_results": {"notes": ["Relaxed ZrSeS: space group P3m1, 3 atoms in the primitive cell, 25.45 Å³ per atom, 4.40 g/cm³", "Neighbours: Zr has 3 S at 2.57 Å and 3 Se at 2.70 Å [ZrS₃Se₃ octahedron]. Se has 3 Zr at 2.70 Å. S has 3 Zr at 2.57 Å. The shortest Zr–Zr distance is 3.75 Å.", "The strongest bonds, judged by their lengths, form layers, and the shortest contact between those is Se–S at 3.93 Å.", "Formation energy: −1.685 eV per atom, from ω-Zr (space group P6/mmm, lower in r²SCAN than its usual form), trigonal Se (space group P3_121) and orthorhombic S₈ (space group Fddd).", "Magnetism: no moments survive from a start with parallel spins.", "Band gap (r²SCAN): 1.00 eV, indirect, from Γ to L. The least direct gap is 1.57 eV, at Γ."]}, "run_times": {"this_calculation": ["r²SCAN single point (3 atoms, 144 k-points, spin-polarised): 6 s on 4 vCPUs (AMD EPYC).", "r²SCAN relaxation, 2 runs (3 atoms): 8 s (144 k-points, 7 steps) and 9 s (576 k-points, 5 steps) on 4 vCPUs (AMD EPYC).", "r²SCAN single point with band energies, 2 runs (3 atoms, 144 k-points): 4 s (bands at 26 k-points) and 6 s (bands at 125 k-points) on 4 vCPUs (AMD EPYC).", "Together these used 2.2 vCPU-minutes."]}}